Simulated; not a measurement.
{"formula": "AsHS2", "space_group": "Pna2_1", "property": "spin–orbit splittings at the band edges", "method": {"name": "r²SCAN with spin–orbit coupling", "program": "dft", "known_error": "In our tests on 11 semiconductors with no atom heavier than tellurium, r²SCAN's split-off energies were typically 5% under the measured ones (in Carrier and Wei, arXiv:cond-mat/0403409), while its gaps are usually too narrow, and its spin splittings have had only one test against measurement (Sakano et al., arXiv:1205.3005)."}, "notes": ["The bands, and so the gap, were made self-consistent with spin–orbit coupling, with no atom moved.", "Coordinates of k are in the reciprocal axes of the conventional cell.", "The remaining notes are on the crystal's structure and ground state.", "The gap in r²SCAN+rVV10 is typically 20 to 30% too narrow, by our tests."], "caution": "The crystal's structure or ground state is in some doubt; see the notes after the results.", "values": {"r²SCAN_gap_without_the_coupling_eV": 2.77, "r²SCAN_gap_with_the_coupling_eV": 2.73, "valence_top_at": "near k = (0, 0.25, 0.23)", "conduction_bottom_at": "near k = (0.23, 0.31, 0)", "valence_spin_splitting_meV": 24, "conduction_spin_splitting_meV": 41}, "structure": {"cell": {"a": 8.267, "b": 9.175, "c": 4.131}, "sites": [["As", "4a", 0.0909, 0.1359, 0], ["H", "4a", 0.085, 0.4107, 0.2153], ["S", "4a", 0.0212, 0.6892, 0.8289], ["S", "4a", 0.1555, 0.9522, 0.3578]], "relaxed_in": "r²SCAN+rVV10", "starting_structure": "a calculated one from the Alexandria database"}, "ground_state": {"method": "r²SCAN+rVV10", "program": "dft", "energy_above_hull_meV_per_atom": 1, "magnetic_order": "none"}, "notes_on_the_results": {"notes": ["Without the coupling, neither edge is a threefold level that lies clear of the other bands, so no split-off energy is given.", "Spins at the valence edge: the band's two branches lie 24 meV apart, with their spins along [1 0 0]. The edge is a valley away from the k-points at which time reversal makes them meet, so it has no linear coefficient.", "Spins at the conduction edge: the band's two branches lie 41 meV apart. The edge is a valley away from the k-points at which time reversal makes them meet, so it has no linear coefficient.", "The remaining notes are on the crystal's structure and ground state.", "The crystal's relaxation moved far from the starting structure."]}, "run_times": {"this_property": ["r²SCAN single point, 2 runs (16 atoms): 6 s (36 k-points) and 35 s (126 k-points) on 4 vCPUs.", "r²SCAN single point with band energies, 2 runs (16 atoms, 36 k-points): 17 s (bands at 43 k-points) and 22 s (bands at 77 k-points) on 16 vCPUs (Intel Xeon).", "r²SCAN single point with band energies (16 atoms, 36 k-points, bands at 21 k-points): 29 s on 4 vCPUs (Intel Xeon).", "r²SCAN+SOC single point with band energies (16 atoms, 36 k-points, with a search for the band edges over many further k-points): 88 s on 16 vCPUs (Intel Xeon).", "Together these used 39 vCPU-minutes."]}}